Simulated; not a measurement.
{"formula": "Pd9Ge2Bi", "space_group": "P4/mmm", "property": "optical response and colour of a metal", "method": {"name": "r²SCAN", "program": "dft", "known_error": "In our tests on 21 metals, its reflectance near 633 nm missed the measured one by 4 percentage points in the median, but by 19 to 28 in copper, TiN and AuAl₂, and in an earlier test by 38 in VN."}, "notes": ["The spectrum is that of independent particles, without local fields or spin–orbit coupling. The free electrons' damping isn't calculated, but taken as 0.1 eV. The transitions between bands are smeared by 0.1 eV, and their lifetimes, which would smooth peaks and dips, are left out.", "A reflectance is a flat surface's at normal incidence, and the colour is that of its mirror reflection in daylight. They and ε are means over polarisations. The film is free-standing and has that mean ε, and the sunlight is AM1.5G. The sphere is far smaller than the wavelength, and a value for a range is a mean over photon energy.", "The lowest plasmon is taken as the first energy at which ε₁ rises through zero with an ε₂ under 2, or under 5 if that zero is sharp. The strongest peak of energy loss can lie far higher. Over 8 eV ε₁ often grazes zero, so the plasmon can be many eV wide, and another zero could have counted. Its energy hasn't been tested against measurement."], "values": {"unscreened_plasma_energy_of_free_electrons_eV": 2.93, "least_unscreened_plasma_energy_over_polarisations_eV": 2.47, "polarisation_of_plasmon_and_onset": "across c", "lowest_plasmon_eV": 14.17, "interband_onset_eV": null, "reflectance_percent": {"450 nm": 66, "550 nm": 67, "633 nm": 67, "650 nm": 68}, "permittivity_at_633_nm": {"ε1": -7.7, "ε2": 40}, "interband_ε2": {"0.5 eV": 32, "0.75 eV": 30, "1 eV": 30, "1.25 eV": 38, "1.5 eV": 47, "2 eV": 38, "3 eV": 13, "5 eV": 6.9}, "plasmonic_quality_−ε1/ε2_at_633_nm": 0.19, "colour_CIELAB": {"L*": 86, "a*": 0, "b*": 1, "C*": 1}, "sunlight_absorbed_by_an_opaque_piece_percent": 37, "daylight_through_a_10_nm_film_percent": 12, "width_of_hyperbolic_range_eV": 0.0, "absorption_of_a_small_sphere_in_water_um2_per_um3": {"400 to 700 nm": 11, "700 to 1350 nm": 2.4}, "mean_interband_ε2_from_800_to_2500_nm": 35}, "structure": {"cell": {"a": 3.985, "c": 11.799}, "sites": [["Pd", "1a", 0, 0, 0], ["Pd", "2e", 0, 0.5, 0.5], ["Pd", "2g", 0, 0, 0.3394], ["Pd", "4i", 0, 0.5, 0.181], ["Ge", "2h", 0.5, 0.5, 0.341], ["Bi", "1c", 0.5, 0.5, 0]], "relaxed_in": "r²SCAN", "starting_structure": "a calculated one from the Alexandria database"}, "ground_state": {"method": "r²SCAN", "program": "dft", "energy_above_hull_meV_per_atom": 70, "magnetic_order": "none"}, "notes_on_the_results": {"notes": ["The free electrons' plasma energy is 2.93 eV (3.1 across c and 2.5 along c). The plasmon is given for light polarised across c, where the crystal conducts best. That polarisation's ε₁ first rises through zero at 0.49 eV, but with an ε₂ of 43 that is too damped to count as a plasmon. The lowest zero that is sharp, or has little loss, is the plasmon at 14.17 eV.", "Up to 8 eV, the mean ε₂ of the transitions between bands has a local peak of 55 at 1.7 eV. For light polarised across c, the ε₂ of the transitions between bands is already over 1 at 0.3 eV, the lowest energy that is looked at, so no onset is given. A clear window, in which it stays under 1 just above the plasmon, is looked for only where the plasmon lies under 5 eV.", "The absorption of a small sphere of it in water has no strong, clear peak between 0.5 and 5 eV, but rises to 68 μm² per μm³ by 5 eV. The sphere's plasmon needs ε₁ near −3.5 and a small ε₂.", "From 1.75 eV to 1.80 eV, ε₁ is negative for one polarisation and positive for another. But to count as hyperbolic it has to be larger in size than ε₂ in both, and no such range is 0.05 eV wide. Within that stretch it comes nearest at 1.78 eV, where ε is −1.8 + 50i across c and 2.0 + 52i along c."]}, "run_times": {"this_property": ["r²SCAN single point with independent-particle optics (12 atoms, 324 k-points, 162-point k-mesh for the optics, 208 bands, k·p interpolation between the k-points): 4.7 min on 4 vCPUs (Intel Xeon)."]}}